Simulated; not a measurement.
{"formula": "Sr5Au2Zn", "space_group": "I4/mcm", "property": "relaxed structure and formation energy", "method": {"name": "r²SCAN", "program": "dft", "known_error": "On alloys and other crystals with few anions or none in our tests, it missed measured formation enthalpies by 0.05 eV per atom and volumes by 1.5% on average. Its competing phases and elements may have used any of our builds. Put on one zero, their energies agreed within 0.13 meV per atom in nine of ten, but about one magnetic run in fifty ended in another state."}, "notes": ["A learned potential took the relaxation's first steps, and DFT finished it. No distortion of lower symmetry was looked for, except any that an order of spins or orbitals brings, so the crystal may be unstable against one.", "The values with spin–orbit coupling rest on a further run, with no atom moved and the spins started along c. All the others leave it out.", "The hull is built from a list of measured and predicted phases of these elements, in the same method. Most of those were relaxed by a learned potential and then loosely by DFT, which in a few left the potential's cell as it was.", "In our tests the cohesive energies of 22 transition metals missed by 0.4 eV per atom on average, and a compound carries its elements' errors in proportion.", "The states at the Fermi level are averaged over about 0.1 eV.", "A label such as Sr1 counts that element's sites, in the structure's order.", "The formation energy is relative to fcc Sr (ferromagnetic in r²SCAN, unlike the real metal; the moments lower that metal by about 8 meV per Sr atom), fcc Au and hcp Zn.", "Our list of phases has no other structure of this formula, so none was compared."], "caution": "Some of these results are doubtful; see the notes after them.", "values": {"formation_energy_eV_per_atom": -0.487, "energy_above_hull_meV_per_atom": 7, "cohesive_energy_eV_per_atom": 2.65, "band_gap_eV": 0.0, "states_at_fermi_level_per_eV_per_atom": 0.55, "unenhanced_sommerfeld_coefficient_mJ_per_K2_per_mol_of_atoms": 1.3, "density_g_per_cm3": 5.4, "volume_Å3_per_atom": 34.49, "magnetic_order": "ferromagnetic", "kind_of_order_is_decided_in_this_method": true, "net_moment_μB_per_formula_unit": 0.07, "formation_energy_with_spin_orbit_eV_per_atom": -0.49, "band_gap_with_spin_orbit_eV": 0.0, "states_at_fermi_level_with_spin_orbit_per_eV_per_atom": 0.55, "dimensions_of_bonding": 3, "is_polar": false, "nearest_neighbours_Å": {"Au–Au": 3.03, "Sr–Au": 3.27, "Sr–Zn": 3.57}, "neighbours": {"Sr1": "4 Au at 3.32 Å, 8 Sr at 3.82 Å and 2 Zn at 3.89 Å", "Sr2": "3 Au (1 at 3.27 and 2 at 3.33 Å), 2 Zn at 3.57 Å and 4 Sr (2 at 3.82, 1 at 3.93 and 1 at 4.00 Å)", "Au": "1 Au at 3.03 Å and 8 Sr (2 at 3.27, 2 at 3.32 and 4 at 3.33 Å)", "Zn": "10 Sr (8 at 3.57 and 2 at 3.89 Å)"}, "lowest_mixture_of_other_formulas": [{"formula": "Sr7Au3", "space_group": "Pnma", "share_of_atoms": 0.75, "formation_energy_eV_per_atom": -0.539, "structure_is_by_analogy": true}, {"formula": "SrZn2", "space_group": "Imma", "share_of_atoms": 0.188, "formation_energy_eV_per_atom": -0.246, "structure_is_from": "the Materials Project"}, {"formula": "Sr3Au2", "space_group": "R-3", "share_of_atoms": 0.062, "formation_energy_eV_per_atom": -0.693, "structure_is_from": "the Materials Project"}], "energy_above_that_mixture_meV_per_atom": 7}, "structure": {"cell": {"a": 8.42, "c": 15.567}, "sites": [["Sr", "4c", 0, 0, 0], ["Sr", "16l", 0.1681, 0.6681, 0.1404], ["Au", "8h", 0.3728, 0.8728, 0], ["Zn", "4a", 0, 0, 0.25]], "relaxed_in": "r²SCAN", "before_relaxation": {"source": "a calculated one from the Alexandria database", "space_group": "I4/mcm", "cell": {"a": 8.473, "c": 15.632}, "sites": [["Sr", "4c", 0, 0, 0], ["Sr", "16l", 0.1669, 0.6669, 0.1407], ["Au", "8h", 0.3714, 0.8714, 0], ["Zn", "4a", 0, 0, 0.25]]}}, "notes_on_the_results": {"notes": ["The Sr₇Au₃ in the mixture lies 2 meV per atom below a measured form, which is in space group P6_3mc (COD 1510514).", "The relaxed crystal is itself among the listed phases, one from Alexandria.", "DFT often gives a metal weak moments that the real one lacks, so this one's may not be real."]}, "run_times": {"relaxation_and_ground_state": ["The learned potential PET-MAD, first guess at the structure, which DFT may not use (16 atoms): 18 s on 4 vCPUs (Intel Xeon).", "r²SCAN single point, 3 runs (16 atoms): from 12 s (75 k-points, light settings) to 73 s (72 k-points, spin-polarised, light settings) on 4 vCPUs (AMD EPYC), summing to 1.7 min.", "r²SCAN single point, 12 runs: from 9 s (16 atoms, 200 k-points) to 9.7 min (32 atoms, 64 k-points, spin-polarised, light settings) on 16 vCPUs, summing to 16 min.", "r²SCAN relaxation (16 atoms, 75 k-points, spin-polarised, 4 steps): 61 s on 16 vCPUs (Intel Xeon).", "r²SCAN single point with band energies (16 atoms, 200 k-points, bands at 61 k-points, spin-polarised): 64 s on 16 vCPUs (Intel Xeon).", "r²SCAN single point with density of states (16 atoms, 32 k-points, 256-point k-mesh for the density of states, spin-polarised): 38 s on 16 vCPUs (Intel Xeon).", "r²SCAN+SOC single point with density of states (16 atoms, 32 k-points, 256-point k-mesh for the density of states): 2.0 min on 16 vCPUs (Intel Xeon).", "Together these used 5.8 vCPU-hours."]}}